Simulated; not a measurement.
{"formula": "VCr3", "space_group": "Cmcm", "property": "magnetic ground state among collinear orders", "method": {"name": "r²SCAN", "program": "dft", "known_error": "On metals of V to Ni other than oxides and halides in our tests, it told rightly whether a magnet has a net moment or is an antiferromagnet in 82 of 96, made strong magnets' net moments 14% too large on average, and gave moments to 13 of 22 that have no magnetic order. Its competing phases and elements may have used any of our builds. Put on one zero, their energies agreed within 0.13 meV per atom in nine of ten, but about one magnetic run in fifty ended in another state."}, "notes": ["The moments are spins alone, and a site's is that within a sphere whose radius is about 0.4 of its atom's shortest bond.", "A label such as Cr1 counts that element's sites, in the structure's order.", "Moments that are too large can reverse the polarisation's sign, as they do in iron.", "r²SCAN puts the magnetic metals Cr, Fe and Co too low in energy beside many of their compounds, so one that has been made can seem unstable, most of all where that element is among its competing phases.", "In our tests r²SCAN made most magnetic metals' net moments too large, a few by over half. A weak moment can be several times too large, and even a large one may not be real."], "caution": "Some of these results are doubtful; see the notes after them.", "values": {"magnetic_order": "ferrimagnetic", "kind_of_order_is_decided_in_this_method": true, "net_moment_μB_per_formula_unit": 0.54, "magnetisation_T": 0.12, "site_moments_μB": {"V": -1.35, "Cr1": -2.36, "Cr2": 2.16}, "spin_polarisation_at_fermi_level_percent": -58, "list_of_orders": [{"order": "the ground state's order (spins opposed in all of the Cr2–V pairs at 2.54 Å and all of the Cr1–Cr2 pairs at 2.56 Å)", "energy_meV_per_magnetic_atom": -184}, {"order": "spins opposed in all of the Cr2–V pairs at 2.54 Å and 3/4 of the Cr1–Cr2 pairs at 2.56 Å (0.8 μB on V and 1.6 μB on Cr)", "energy_meV_per_magnetic_atom": -23}, {"order": "no moments", "energy_meV_per_magnetic_atom": 0}]}, "structure": {"cell": {"a": 5.925, "b": 8.338, "c": 4.168}, "sites": [["V", "4c", 0, 0.1224, 0.25], ["Cr", "4c", 0, 0.6251, 0.25], ["Cr", "8g", 0.2491, 0.375, 0.25]], "relaxed_in": "r²SCAN", "starting_structure": "a calculated one from the Open Quantum Materials Database"}, "ground_state": {"method": "r²SCAN", "program": "dft", "energy_above_hull_meV_per_atom": 27}, "notes_on_the_results": {"notes": ["By their coarse meshes of k-points, the list's energies can be several meV off.", "The polarisation is averaged over about 0.1 eV, and is negative since it favours the minority spin.", "Spins are opposed in all of the Cr2–V pairs at 2.54 Å and in all of the Cr1–Cr2 pairs at 2.56 Å.", "This is the lowest state found from 40 collinear starts. The list's distances and energies, per V or Cr atom, are from rougher runs with fewer k-points, on one structure close to the final one. With the two compared states relaxed and with the full k-points, this state lies 104 meV per V or Cr atom below the state without moments."]}}